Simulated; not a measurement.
{"formula": "MnPd3In2", "space_group": "Cmmm", "property": "Bader charges", "method": {"name": "r²SCAN, with Bader's analysis of the density", "program": "our DFT code", "known_error": "In our tests on over 100 crystals, our DFT code's and VASP's mean charges of an element differed by 0.01 e in the median, and by about 0.3 e at most, in perchlorates, where our DFT code's match a calculation with all the electrons."}, "notes": ["A Bader charge is not an oxidation state: in a salt it's usually smaller, and in an alloy it also counts how the atoms share the space.", "Our own script averages the atoms' charges, and gives any maximum of the density on a bond between two like atoms of a non-metal or metalloid to those atoms.", "Electrons between the atoms, as in an electride, count as an atom's unless the density has a maximum there.", "The remaining notes are on the crystal's structure and ground state.", "r²SCAN can give a metal moments that are too large, or that the real one lacks, and can choose the wrong order."], "caution": "The crystal's structure or ground state is in some doubt; see the notes after the results.", "values": {"mean_charges_e": {"Mn": 0.87, "Pd": -0.69, "In": 0.6}, "mean_basin_volumes_Å3": {"Mn": 11.9, "Pd": 18.6, "In": 16.1}}, "structure": {"cell": {"a": 4.581, "b": 13.76, "c": 6.34}, "sites": [["Mn", "4i", 0, 0.1684, 0], ["Pd", "4k", 0, 0, 0.2469], ["Pd", "8n", 0, 0.3309, 0.2412], ["In", "2b", 0.5, 0, 0], ["In", "2c", 0.5, 0, 0.5], ["In", "4j", 0, 0.167, 0.5]], "relaxed_in": "r²SCAN", "starting_structure": "a calculated one from the Alexandria database"}, "ground_state": {"method": "r²SCAN", "program": "our DFT code", "energy_above_hull_meV_per_atom": 14, "magnetic_order": "antiferromagnetic"}, "notes_on_the_results": {"notes": ["The remaining notes are on the crystal's structure and ground state.", "In its magnetic order, a distortion strains the crystal by up to 1.6% and shifts atoms by up to 0.06 Å, which is averaged out in the structure that is given."]}, "run_times": {"this_property": ["Our DFT code, r²SCAN single point with Bader charges (24 atoms, 270 k-points, spin-polarised): 1.8 min on 16 vCPUs (AMD EPYC)."]}}